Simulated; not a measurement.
{"formula": "ScHfCu4", "space_group": "F-43m", "property": "plasma frequency and Fermi velocity", "method": {"name": "r²SCAN", "program": "The DFT code and BoltzTraP2 26.3.1", "known_error": "In our tests on 28 metals, its plasma frequencies missed the measured ones by 13% in the median and were mostly too high, most of all in the magnets Fe and FeSn, at 1.7 and 2.6 times the measured."}, "notes": ["BoltzTraP2 interpolated the bands from 84 irreducible k-points. The sums over the Fermi surface are at 300 K, without spin–orbit coupling. The plasma frequency is Drude's, unscreened. All electrons are taken to have one mean free path λ, which isn't calculated. Correlations that make electrons heavier are left out."], "values": {"plasma_frequency_eV": 4.36, "rms_fermi_velocity_1e5_m_per_s": 3.8, "resistivity_times_mean_free_path_1e-16_ohm_m2": 10.3}, "structure": {"cell": {"a": 7.059}, "sites": [["Sc", "4a", 0, 0, 0], ["Hf", "4c", 0.25, 0.25, 0.25], ["Cu", "16e", 0.625, 0.625, 0.625]], "relaxed_in": "r²SCAN", "starting_structure": "a calculated one from the Alexandria database"}, "ground_state": {"method": "r²SCAN", "program": "dft", "energy_above_hull_meV_per_atom": 87, "magnetic_order": "none"}, "notes_on_the_results": {"notes": ["On their own k-mesh, these sums have 0.74 states per eV and atom at the Fermi level.", "The remaining notes are on the crystal's structure and ground state.", "Another structure of this formula, one from OQMD in space group P4/mmm, lies 70 meV per atom below the crystal."]}, "run_times": {"this_property": ["r²SCAN single point with band energies, 3 runs (6 atoms, 8×8×8 k-mesh): from 11 s (bands at 45 k-points) to 39 s (bands at 320 k-points) on 4 vCPUs (Intel Xeon), summing to 66 s.", "BoltzTraP2, band interpolation and Boltzmann transport, 2 runs (6 atoms, 7 bands): 5 s (45 irreducible k-points) and 5 s (84 irreducible k-points) on 4 vCPUs (AMD EPYC).", "Together these used 5.1 vCPU-minutes."]}}